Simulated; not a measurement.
{"formula": "CdAl3(BO3)4", "space_group": "R32", "property": "plasma frequency and Fermi velocity", "method": {"name": "r²SCAN", "program": "The DFT code and BoltzTraP2 26.3.1", "known_error": "In our tests on 28 metals, its plasma frequencies missed the measured ones by 13% in the median and were mostly too high, most of all in the magnets Fe and FeSn, at 1.7 and 2.6 times the measured."}, "notes": ["BoltzTraP2 interpolated the bands from 358 irreducible k-points. The sums over the Fermi surface are at 300 K, without spin–orbit coupling. The plasma frequency is Drude's, unscreened. All electrons are taken to have one mean free path λ, which isn't calculated. Correlations that make electrons heavier are left out.", "These are the figures of the magnetic order that is given, and can change much with that order.", "The remaining notes are on the crystal's structure and ground state.", "Without a U, r²SCAN can turn an insulating oxide or halide with moments into a metal.", "r²SCAN can give a metal moments that are too large, or that the real one lacks, and can choose the wrong order."], "caution": "The crystal's structure or ground state is in some doubt; see the notes after the results.", "structure": {"cell": {"a": 9.276, "c": 7.245}, "sites": [["Cd", "3a", 0, 0, 0], ["Al", "9d", 0.5579, 0, 0], ["B", "3b", 0, 0, 0.5], ["B", "9e", 0.4433, 0, 0.5], ["O", "9e", 0.5914, 0, 0.5], ["O", "9e", 0.8519, 0, 0.5], ["O", "18f", 0.0348, 0.2208, 0.189]], "relaxed_in": "r²SCAN", "starting_structure": "a calculated one from the Alexandria database"}, "values": {"plasma_frequency_eV": 0.62, "rms_fermi_velocity_1e5_m_per_s": 1.17, "resistivity_times_mean_free_path_1e-16_ohm_m2": 160, "lowest_plasma_frequency_eV": 0.24, "highest_plasma_frequency_eV": 0.74, "resistivity_times_mean_free_path_along_best_axis_1e-16_ohm_m2": 115, "resistivity_times_mean_free_path_along_worst_axis_1e-16_ohm_m2": 728, "spin_polarisation_of_current_percent": -100}, "ground_state": {"method": "r²SCAN", "program": "dft", "energy_above_hull_meV_per_atom": 34, "magnetic_order": "ferromagnetic", "kind_of_order_is_decided_in_this_method": false}, "notes_on_the_results": {"notes": ["The plasma frequency is 0.74 eV in the ab plane and 0.24 along c, with a root mean square of 0.62.", "The resistivity times λ is 115 × 10⁻¹⁶ Ω m² in the ab plane and 728 along c, with a harmonic mean of 160.", "The mean plasma frequency is 0.01 eV for the majority spin and 0.62 eV for the minority spin, which add in squares. In these sums the two spins have 0.00 and 0.10 states per eV and atom. With one relaxation time, the current's spin polarisation is 100%, in favour of the minority spin.", "The remaining notes are on the crystal's structure and ground state.", "The magnetic order is undecided, since a rougher run with opposed spins, which are slight within the atomic spheres, ended near or below parallel spins and wasn't followed up.", "The ground state's Fermi level lies about 0.2 eV below a gap of about 4.8 eV, with 1 hole between them for every 20 atoms. A functional without exact exchange, or a high symmetry, can spread out a carrier that the real crystal traps."]}, "run_times": {"this_property": ["r²SCAN single point with band energies, 5 runs (20 atoms, 540 k-points, spin-polarised): from 34 s (bands at 55 k-points) to 1.9 min (bands at 320 k-points) on 16 vCPUs, summing to 5.3 min.", "BoltzTraP2, band interpolation and Boltzmann transport, 3 runs (20 atoms, 9 bands): from 3 s (55 irreducible k-points) to 4 s (358 irreducible k-points) on 4 vCPUs (Intel Xeon), summing to 10 s.", "Together these used 85 vCPU-minutes."]}}